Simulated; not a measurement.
{"step": "SiF3* → SiF2* + F*", "face": "NiSi(111)", "about": "Part of a network of reactions for the thermal atomic layer deposition of NiSi on itself. The slab was cut from the crystal at rev-vdW-DF2's lattice (a = 5.156, b = 3.364, c = 5.600 Å), and is 8.2 Å thick, with its lowest 57% of atoms held and Ni and Si outermost. In rev-vdW-DF2 it had the lowest surface energy, by only 1 to 3%, of 39 endings of 9 low-index faces that aren't polar, each in its smallest cell, at chemical potentials midway between those of the film's equilibria with its two neighbouring solids. In rev-vdW-DF2's tests of this slab with Cl, CO and an adatom, a finer k-mesh than the energies' moved an energy of adsorption by up to 0.01 eV (0.8%), a wider cell (where the site was the same) by 0.009 eV (0.7%), and more held layers by 0.03 eV (2.3%), where the percentages are of those energies' mean size.", "method": "Plane-wave PAW DFT in our DFT code. rev-vdW-DF2 made the structures and vibrations, from starts that learned potentials proposed, and r²SCAN+rVV10, optB88-vdW and RPBE are single points on those structures. optB88-vdW is close kin to rev-vdW-DF2, so their agreement shows little, and RPBE has no dispersion, so it binds large fragments too weakly. A star marks what is adsorbed. Each fragment is alone in its cell on a clean face, where a film that grows is crowded and rough. Energies are electronic, with no zero-point energy unless they say so. The slab is Ni42Si48, with its lowest 51 atoms held, in a cell of 1.16 nm² by 25 Å, with a dipole correction. Its k-mesh is 2×2 shifted for structures and 3×3 shifted for energies, which are extrapolated from a Gaussian smearing of 0.2 eV. Each energy had a search for lower electronic states. rev-vdW-DF2's also tested for a magnet, and the other methods have spin only where it found one. Wavenumbers are with the slab held still, so by the reduced mass the stretch of a bond to one of its atoms is too low, by up to about half where that atom is much the lighter. Reactants and products are each at their lowest found, and apart, from runs that aren't among those timed here. Atoms count as bonded within 1.22 times the sum of their covalent radii plus 0.1 Å, and hollows of different stacking aren't told apart.", "search": "The learned potential PET-MAD began 18 scans and 40 guesses with the bonds half made, and refined the lowest, which it also tried at 24 other places. Another learned potential climbed from 32 copies of the lowest tops. DFT tried 2 of the lowest paths, and a lower one may exist. Moves between sites and conformers are taken to be faster than the step. One calculator jumped between all these structures, which is the likely cause of any warning on its trajectory's energy.", "known_errors": ["Against 15 barriers of small molecules on Ru, Rh, Ir and NiAl, derived from measurements (three are those of functionals that match molecular beams, one of them RPBE), the mean absolute error was 0.41 eV (46% of the mean size) in rev-vdW-DF2, 0.50 (55%) in r²SCAN+rVV10, 0.35 (39%) in optB88-vdW and 0.16 (18%) in RPBE. On average rev-vdW-DF2 put the 7 from the gas 0.56 eV (77%) too low, the 5 splittings on the surface 0.29 eV (31%) too low and the 3 recombinations 0.28 eV (22%) too high. In rev-vdW-DF2, 29 differences between them of over 0.2 eV (0.87 on average) were 58% off, and 86% had the right sign. So rev-vdW-DF2 missed our pass mark (0.2 eV and 25%, with differences under 50% off and 85% right in sign). RPBE met it. Trends between faces are barely tested. No measured case had a halogen, a precursor or a large ligand, or was on Mo or a silicide.", "A random 162 steps were searched again on PET-MAD alone, about three times as hard and from another seed. In rev-vdW-DF2 its top was over 0.1 eV lower (about 14% of a typical barrier) in 24, and that much higher in 11. Only 10 of the lower ones were converged saddles that lead to the products, and those were at most 0.5 eV lower.", "As a test of the program alone, VASP made r²SCAN+rVV10 single points on the same structures for 1099 steps of smaller fragments without spin. Its barriers differed from our DFT code's by a mean 0.004 eV (0.6% of their mean size), and by at most 0.03."], "outcome": "The top is a saddle that was converged on DFT's forces, with a negative curvature along its mode. DFT relaxations from its two sides gave the structures before and after it. Those could stop at 0.05 eV/Å, so either may be a shelf and no true minimum.", "top_above_the_reactants_eV": {"rev-vdW-DF2": 0.63, "r²SCAN+rVV10": 0.62, "optB88-vdW": 0.71, "RPBE": 0.85, "range": "0.23 eV, 33% of their mean size (0.09 eV without RPBE)"}, "reaction_energy_eV": {"rev-vdW-DF2": -0.27, "r²SCAN+rVV10": -0.34, "optB88-vdW": -0.24, "RPBE": -0.23, "range": "0.11 eV, 41% of their mean size (0.10 eV without RPBE)", "signs": "agree"}, "rates": {"about": "By transition-state theory, at kT/h over the highest in free energy of the top and the two sides, with no tunnelling, diffusion or count of equivalent paths. Where two fragments meet, a constant is per site, and is to be multiplied by both coverages. The adsorbate's atoms vibrate harmonically on a rigid slab, with imaginary modes and those under 50 cm⁻¹ raised to that, which understates the entropy of what is loosely bound.", "°C": [200, 300, 400], "forward": {"rev-vdW-DF2_zero_point_change_to_the_top_eV": -0.04, "rev-vdW-DF2_prefactor_over_the_top_at_300_°C_per_s": "1.6e+12", "log10_rate_constant_per_s": {"rev-vdW-DF2": [5.9, 7.0, 7.8], "r²SCAN+rVV10": [6.0, 7.2, 7.9], "optB88-vdW": [5.1, 6.3, 7.2], "RPBE": [3.6, 5.1, 6.2], "range": [2.4, 2.1, 1.7], "range_without_RPBE": [0.9, 0.9, 0.7]}}, "backward": {"rev-vdW-DF2_zero_point_change_to_the_top_eV": -0.02, "rev-vdW-DF2_prefactor_over_the_top_at_300_°C_per_s": "3.3e+12", "log10_rate_constant_per_s": {"rev-vdW-DF2": [3.0, 4.7, 5.9], "r²SCAN+rVV10": [2.5, 4.3, 5.5], "optB88-vdW": [2.6, 4.4, 5.6], "RPBE": [1.2, 3.2, 4.6], "range": [1.8, 1.5, 1.3], "range_without_RPBE": [0.5, 0.4, 0.4]}}}, "in_rev-vdW-DF2": {"apart": {"SiF3*": "Si to 1 Si", "F*": "F to 1 Si", "SiF2*": "Si to 2 Si"}, "along_the_path": {"before": {"eV_against_the_top_on_the_structures_mesh": -0.41, "parting_F1–Si2_Å": 1.61, "bonded": "Si to 1 Ni"}, "top": {"eV_against_the_top_on_the_structures_mesh": 0.0, "parting_F1–Si2_Å": 2.16, "bonded": "F to 1 Si; Si to 1 Ni and 1 Si"}, "after": {"eV_against_the_top_on_the_structures_mesh": -0.4, "parting_F1–Si2_Å": 3.37, "bonded": "F to 1 Si; Si to 1 Ni and 1 Si"}}, "at_the_top": {"bonds_to_the_slab_Å": {"F1–Si(s)": [1.73], "Si2–Ni(s)": [2.22], "Si2–Si(s)": [2.65]}, "own_bonds_Å": {"F1–Si2": 2.16, "Si2–F3": 1.6, "Si2–F4": 1.61}, "bader_charge_e": -0.57, "bader_charges_e": {"F1": -0.88, "Si2": 2.0, "F3": -0.84, "F4": -0.85}, "work_function_eV": {"clean": 4.92, "with_it": 5.21}, "d_band_centre_of_the_bonded_atoms_when_clean_eV": -2.02, "largest_move_of_a_slab_atom_Å": 0.29, "wavenumbers_cm-1": "115i 63 95 117 154 171 200 237 343 466 815 865", "structure_Å": "F1 0.00 0.00 1.46; Si2 -2.10 0.49 1.61; F3 -2.27 -0.52 2.84; F4 -1.58 1.83 2.32; Si(s) 0.86 -0.18 -0.04; Si(s) -2.29 -1.34 -0.31; Ni(s) -3.56 0.67 -0.05"}}, "run_times": ["a search for a fragment's poses with the learned potential PET-MAD (94 atoms): 654 s on 16 vCPUs (AMD EPYC).", "a search for a step's saddles with the learned potential PET-MAD (94 atoms): 1,711 s on 16 vCPUs (AMD EPYC).", "rev-vdW-DF2 search for a saddle and its ends in our DFT code, with the learned potential PET-MAD choosing the steps (94 atoms): 1,025 s on 16 vCPUs (AMD EPYC).", "rev-vdW-DF2 relaxation of a slab in our DFT code (90 atoms): 40 s on 16 vCPUs (AMD EPYC).", "rev-vdW-DF2 single point on a slab in our DFT code, with a search for lower electronic states, 3 runs (90 to 94 atoms): 27 to 411 s each on 16 vCPUs (AMD EPYC).", "r²SCAN+rVV10 single point on a slab in our DFT code, with a search for lower electronic states, 2 runs (90 to 94 atoms): 126 to 195 s each on 16 vCPUs (AMD EPYC).", "optB88-vdW single point on a slab in our DFT code, with a search for lower electronic states, 2 runs (90 to 94 atoms): 44 to 94 s each on 16 vCPUs (AMD EPYC).", "RPBE single point on a slab in our DFT code, with a search for lower electronic states, 2 runs (90 to 94 atoms): 29 to 115 s each on 16 vCPUs (AMD EPYC).", "searches for saddles and their ends with a learned potential, and not DFT (94 atoms): 27 s on one shared H100.", "rev-vdW-DF2 force constants of an adsorbate by finite differences in our DFT code (94 atoms): 474 s on 16 vCPUs (AMD EPYC)."]}